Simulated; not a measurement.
{"material": "amorphous Si₉₁B₉ oxynitride with 85% N", "family": "silicate glasses and oxynitrides", "design": {"base": "Si", "second": "B", "second_percent": 9, "third": null, "third_percent": 0, "fourth": null, "fourth_percent": 0, "nitrogen": 85}, "nominal_atomic_percent": {"B": 3.79, "N": 49.16, "O": 8.68, "Si": 38.37}, "method": "One cell of this glass, which learned potentials quenched from the melt and DFT then relaxed. One cell's values scatter about the glass's. Springs kept the hot anions from pairing. So fast a quench leaves more disorder than a real glass has, and the composition may really crystallise or unmix. VASP then calculated the cells in r²SCAN+rVV10 at one k-point, without spin. A cell counts as relaxed if no force is over 0.15 eV/Å. A learned potential proposes how the ions follow a strain or a field, and directions in which it slides are pinned. That can leave one cell's modulus a fifth too high. The moduli are Voigt's averages, an upper bound. Neighbours are counted within 1.32 times the cation's usual distance to its three nearest anions, and their means are over the cations. The mean bond length averages each kind of bond's median. The formation energy is from the elements' crystals and molecules, whose runs had their own cutoff and k-meshes, with no correction. The electrons' responses are plain r²SCAN's. The spectrum is of independent electrons on a finer mesh, with the empty bands raised by HSE06's shift. Tauc's line is fitted where α is 30,000 to 200,000 per cm, and no gap is given where it ends well below the cells' lowest transitions. The index is at 633 nm, from ε∞ in a finite field, with that spectrum's dispersion.", "check_against_measurements": {"summary": "Against measurements on dense films and bulk glasses of oxides and oxynitrides, this method's mean error, and its root-mean-square error in a change, were: density 1% low and 5% (45 cases); Young's modulus 18% low and 21% (29 cases); index 1% high and 3% (34 cases); dielectric constant κ 3% low and 37% (76 cases); Tauc gap 13% low and 23% (31 cases, and 1 with no value). Over amorphous materials of all sorts, they were 1% high and 2% for 50 bond lengths, and 1% high and 13% for 53 coordination numbers. No formation energy or thermal conductivity was compared.", "properties": {"density": {"bar": "met", "least_change_taken_as_resolved": "12%"}, "Young's modulus": {"bar": "missed, with an error in a change of 21% (23% among films), against a bar of 11% and 64% for predicting no change", "least_change_taken_as_resolved": "26%"}, "refractive index": {"bar": "missed, with an error in a change of 4.1% among films, against a bar of 3.5% and 19% for predicting no change", "least_change_taken_as_resolved": "7%"}, "dielectric constant κ": {"bar": "missed, with an error in a change of 37% (45% among films), against a bar of 15% and 90% for predicting no change", "least_change_taken_as_resolved": "45%"}, "Tauc gap": {"bar": "missed, with an error in a change of 23%, against a bar of 9% and 39% for predicting no change", "least_change_taken_as_resolved": "26%"}, "mean bond length": {"bar": "missed, with an error in a change of 2.7% among films, against a bar of 2% and 22% for predicting no change", "least_change_taken_as_resolved": "4%"}, "mean coordination number": {"bar": "missed, with an error in a change of 13% (15% among films), against a bar of 10% and 69% for predicting no change", "least_change_taken_as_resolved": "17%"}}}, "caution": "Some of these results are doubtful; see the notes after them.", "atoms_in_the_cell": {"B": 4, "N": 50, "O": 9, "Si": 39}, "density_g_per_cm3": 2.922, "youngs_modulus_gpa": 244.282, "mean_coordination": 3.93, "mean_bond_length_angstrom": 1.709, "formation_energy_ev_per_atom": -1.298, "static_dielectric_constant": 7.578, "refractive_index": 1.952, "tauc_gap_ev": 4.737, "bulk_modulus_gpa": 158.929, "shear_modulus_gpa": 98.198, "electronic_dielectric_constant": 3.712, "hse06_gap_between_levels_at_gamma_ev": 4.246, "failures": [], "structure_from_the_learned_potential": {"cubic_cell_side_angstrom": 10.412, "positions_angstrom": {"B": [[2.132, 5.623, 6.144], [4.512, 7.283, 2.199], [0.425, 5.7, 2.048], [0.896, 7.796, 1.904]], "N": [[3.031, 10.151, 7.538], [1.116, 9.211, 2.094], [3.075, 5.439, 9.789], [2.16, 6.593, 7.351], [6.886, 0.203, 0.67], [4.932, 6.114, 7.672], [2.009, 3.787, 3.438], [3.981, 0.182, 4.921], [8.189, 8.874, 1.803], [6.29, 1.729, 4.478], [7.454, 4.729, 8.172], [6.287, 10.272, 6.58], [8.763, 8.014, 9.413], [4.055, 5.822, 2.282], [8.43, 1.035, 2.753], [4.497, 3.744, 4.36], [0.794, 1.31, 8.555], [7.022, 7.581, 7.236], [0.491, 0.461, 4.16], [0.998, 4.646, 1.06], [1.191, 1.784, 1.075], [3.205, 6.139, 4.869], [5.872, 9.895, 2.997], [9.852, 7.253, 6.899], [7.405, 6.672, 2.883], [2.665, 10.169, 10.092], [7.204, 4.161, 3.517], [3.854, 8.205, 3.066], [3.107, 4.528, 6.764], [8.723, 9.781, 7.734], [8.626, 5.504, 5.072], [0.716, 8.901, 8.664], [5.598, 7.7, 1.286], [9.843, 2.961, 4.308], [6.524, 2.962, 9.779], [6.012, 5.832, 5.52], [5.67, 5.173, 0.463], [7.997, 5.726, 0.287], [1.952, 8.647, 4.942], [10.078, 7.031, 1.427], [1.493, 6.751, 2.684], [4.489, 8.272, 6.14], [0.291, 6.178, 9.337], [5.845, 2.191, 2.055], [0.844, 5.299, 5.475], [9.82, 7.909, 4.129], [7.526, 1.909, 7.709], [9.644, 0.245, 0.048], [4.966, 2.296, 6.813], [4.968, 1.174, 9.419]], "O": [[9.744, 3.314, 7.235], [3.406, 3.501, 1.213], [9.333, 2.893, 9.707], [1.403, 3.765, 8.758], [5.132, 8.981, 8.744], [3.312, 0.375, 2.264], [8.601, 0.812, 5.445], [1.486, 2.687, 6.086], [9.863, 5.1, 2.86]], "Si": [[4.16, 3.5, 6.014], [6.692, 6.314, 1.296], [9.362, 6.695, 10.278], [0.828, 2.759, 7.594], [3.4, 4.858, 3.605], [3.195, 9.434, 5.948], [0.735, 7.261, 8.041], [8.86, 7.612, 2.712], [6.486, 9.144, 1.594], [6.711, 0.971, 3.001], [8.552, 8.067, 7.666], [5.887, 3.101, 3.538], [6.919, 4.627, 9.864], [4.029, 4.958, 0.75], [5.968, 1.675, 0.414], [5.355, 0.956, 5.643], [5.926, 2.102, 8.332], [5.75, 8.764, 7.227], [0.05, 1.727, 10.106], [2.022, 0.122, 1.289], [9.954, 6.524, 5.353], [4.556, 6.607, 5.955], [1.825, 3.291, 1.74], [8.52, 0.074, 1.319], [0.92, 3.65, 4.814], [7.892, 0.499, 6.828], [9.582, 9.501, 9.194], [6.579, 5.9, 7.223], [3.403, 5.651, 8.136], [1.712, 10.252, 8.608], [8.904, 4.26, 3.851], [2.55, 7.435, 3.867], [4.204, 9.905, 3.324], [7.14, 5.725, 4.277], [9.496, 1.266, 4.164], [8.49, 3.21, 8.243], [1.371, 4.987, 9.855], [0.636, 9.287, 3.933], [4.063, 10.187, 9.045]]}}, "structure_relaxed_by_dft": {"cubic_cell_side_angstrom": 10.406, "positions_angstrom": {"B": [[2.129, 5.624, 6.153], [4.504, 7.288, 2.198], [0.42, 5.694, 2.04], [0.902, 7.791, 1.902]], "N": [[3.037, 10.152, 7.541], [1.102, 9.209, 2.104], [3.072, 5.436, 9.79], [2.17, 6.6, 7.352], [6.891, 0.207, 0.673], [4.94, 6.106, 7.677], [2.007, 3.784, 3.438], [3.972, 0.178, 4.922], [8.186, 8.863, 1.791], [6.279, 1.719, 4.474], [7.451, 4.727, 8.159], [6.278, 10.262, 6.581], [8.764, 8.015, 9.4], [4.061, 5.821, 2.289], [8.442, 1.031, 2.746], [4.486, 3.733, 4.356], [0.792, 1.311, 8.554], [7.021, 7.579, 7.22], [0.508, 0.471, 4.179], [0.992, 4.639, 1.055], [1.191, 1.786, 1.08], [3.204, 6.132, 4.863], [5.866, 9.886, 2.991], [9.85, 7.247, 6.897], [7.396, 6.669, 2.873], [2.663, 10.166, 10.095], [7.189, 4.156, 3.52], [3.852, 8.203, 3.076], [3.118, 4.538, 6.765], [8.718, 9.781, 7.721], [8.619, 5.506, 5.059], [0.722, 8.904, 8.647], [5.587, 7.703, 1.274], [9.831, 2.958, 4.316], [6.518, 2.962, 9.759], [6.001, 5.839, 5.504], [5.666, 5.167, 0.456], [7.99, 5.726, 0.272], [1.948, 8.634, 4.952], [10.066, 7.025, 1.425], [1.503, 6.752, 2.675], [4.473, 8.26, 6.157], [0.296, 6.182, 9.329], [5.851, 2.186, 2.049], [0.842, 5.298, 5.48], [9.81, 7.907, 4.128], [7.524, 1.911, 7.69], [9.65, 0.243, 0.044], [4.956, 2.285, 6.81], [4.977, 1.165, 9.417]], "O": [[9.744, 3.315, 7.234], [3.411, 3.501, 1.218], [9.319, 2.893, 9.708], [1.404, 3.76, 8.756], [5.129, 8.967, 8.751], [3.31, 0.375, 2.266], [8.586, 0.78, 5.419], [1.494, 2.689, 6.086], [9.861, 5.087, 2.861]], "Si": [[4.138, 3.484, 6.011], [6.683, 6.32, 1.284], [9.357, 6.692, 10.266], [0.831, 2.754, 7.593], [3.396, 4.856, 3.604], [3.191, 9.422, 5.949], [0.743, 7.266, 8.035], [8.852, 7.607, 2.71], [6.481, 9.139, 1.586], [6.718, 0.962, 3.002], [8.545, 8.065, 7.651], [5.876, 3.092, 3.538], [6.911, 4.626, 9.851], [4.024, 4.964, 0.754], [5.972, 1.679, 0.412], [5.344, 0.95, 5.642], [5.923, 2.09, 8.314], [5.744, 8.752, 7.228], [0.052, 1.733, 10.107], [2.013, 0.126, 1.298], [9.95, 6.522, 5.35], [4.54, 6.596, 5.95], [1.827, 3.292, 1.748], [8.529, 0.068, 1.316], [0.919, 3.648, 4.814], [7.884, 0.498, 6.813], [9.578, 9.503, 9.177], [6.577, 5.895, 7.202], [3.408, 5.652, 8.138], [1.716, 10.252, 8.606], [8.893, 4.254, 3.845], [2.549, 7.43, 3.871], [4.202, 9.9, 3.328], [7.13, 5.724, 4.27], [9.497, 1.263, 4.16], [8.482, 3.212, 8.234], [1.37, 4.984, 9.847], [0.636, 9.287, 3.946], [4.06, 10.177, 9.046]]}}, "notes_on_the_results": {"known_limit": "Over the 6 cells of amorphous Si₉₁B₉ oxynitride with 85% N, 2 of the 23 B atoms have only two neighbours. The learned potential's fast quench often leaves such atoms, so boron's coordination here, and the properties that depend on it, needn't be a real glass's."}, "run_times": ["melt and quench on the learned potential PET-MAD-S 1.6 (with VASP's single points, to correct its pressure), 6 runs (97 to 102 atoms): 2,732 to 5,908 s each on 4 vCPUs (AMD EPYC, Intel Xeon).", "r²SCAN+rVV10 relaxation in VASP, 6 runs (97 to 102 atoms): 155 to 363 s each on 16 vCPUs (AMD EPYC, Intel Xeon).", "r²SCAN response to a field in VASP, 4 runs (97 to 102 atoms): 410 to 939 s each on 16 vCPUs (AMD EPYC, Intel Xeon).", "r²SCAN+rVV10 force constants in VASP, 4 runs (97 to 102 atoms): 540 to 729 s each on 16 vCPUs (AMD EPYC, Intel Xeon).", "r²SCAN+rVV10 elastic constants in VASP, 6 runs (97 to 102 atoms): 728 to 966 s each on 16 vCPUs (AMD EPYC).", "HSE06 levels in VASP, 4 runs (97 to 102 atoms): 94 to 132 s each on 16 vCPUs (AMD EPYC, Intel Xeon).", "r²SCAN optical spectrum in VASP, 4 runs (97 to 102 atoms): 319 to 517 s each on 16 vCPUs (AMD EPYC, Intel Xeon)."]}